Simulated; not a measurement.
{"formula": "Ca3Ag8", "space_group": "Im-3m", "property": "Raman spectrum", "method": {"name": "harmonic modes at Γ, from force constants by perturbation theory in r²SCAN", "program": "The DFT code, with our own scripts for the modes and their symmetries", "known_error": "In our tests on 8 metals, half of 23 measured Raman lines were met within 2.1%, but three were 13 to 15% off."}, "notes": ["The lines' areas aren't calculated.", "The k-points can move a metal's low modes far: in our tests a denser mesh raised one by half in one metal, and made a large imaginary one real in another."], "caution": "Some of these results are doubtful; see the notes after them.", "structure": {"cell": {"a": 9.919}, "sites": [["Ca", "12e", 0.2825, 0, 0], ["Ag", "8c", 0.25, 0.25, 0.25], ["Ag", "24h", 0, 0.3393, 0.3393]], "relaxed_in": "r²SCAN", "starting_structure": "a calculated one from the Materials Project"}, "values": {"lines_allowed_by_symmetry": 8, "strongest_line_cm-1": null, "strongest_line_percent_of_area": null, "strongest_line_efficiency_1e-9_per_cm_per_sr": null, "total_efficiency_1e-9_per_cm_per_sr": null, "lines": [{"frequency_cm-1": 55, "symmetry": "Eg", "kinetic_energy_and_motion": "Ag 87%"}, {"frequency_cm-1": 68, "symmetry": "A1g", "kinetic_energy_and_motion": "Ag 95%"}, {"frequency_cm-1": 79, "symmetry": "T2g", "kinetic_energy_and_motion": "Ag 99%"}, {"frequency_cm-1": 122, "symmetry": "T2g", "kinetic_energy_and_motion": "Ag 56%, Ca 44%"}, {"frequency_cm-1": 132, "symmetry": "Eg", "kinetic_energy_and_motion": "Ag 97%"}, {"frequency_cm-1": 152, "symmetry": "Eg", "kinetic_energy_and_motion": "Ca 83%, Ag 17%"}, {"frequency_cm-1": 160, "symmetry": "T2g", "kinetic_energy_and_motion": "Ca 54%, Ag 46%"}, {"frequency_cm-1": 173, "symmetry": "A1g", "kinetic_energy_and_motion": "Ca 95%"}], "optical_modes_by_where_symmetry_allows_them": {"Raman": "2A1g + 3Eg + 3T2g", "infrared": "6T1u", "neither Raman nor infrared": "A2g + 2A2u + 2Eu + 3T1g + 4T2u"}}, "ground_state": {"method": "r²SCAN", "program": "dft", "energy_above_hull_meV_per_atom": 38, "magnetic_order": "none"}, "notes_on_the_results": {"notes": ["In r²SCAN the crystal has no gap, so any laser would be in resonance.", "The lowest frequency is too near zero to tell whether the crystal would distort, since for such a vibration a real one under 20 cm⁻¹ can't be told from an imaginary one.", "An imaginary mode, A2g at 11i cm⁻¹, isn't Raman-active, and so isn't among the lines.", "Its harmonic spectrum, by frozen waves, has a mode of 10i cm⁻¹ at Γ, so the crystal may distort at 0 K, and all of this is for the undistorted structure."]}, "run_times": {"this_property": ["r²SCAN DFPT Γ-point phonons with their ground state (22 atoms, 6×6×6 k-mesh): 58 min on 16 vCPUs (AMD EPYC)."]}}